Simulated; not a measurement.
{"formula": "Ti2Ta8Ru", "space_group": "C2/m", "property": "electric field gradients and quadrupole couplings", "method": {"name": "r²SCAN", "program": "dft", "known_error": "In our tests on 74 crystals, none a known magnet or with a U, 83 quadrupole couplings lay typically 10% from the measured ones, but small ones can be far off, and in four salts with nearly degenerate d orbitals Fe's Mössbauer splittings were mostly 1.6 to 3 times too large."}, "notes": ["The gradients are for atoms at rest. Vzz is the tensor's principal value of largest size. A coupling is the size of eQVzz/h, for the isotope's tabulated quadrupole moment Q (Stone, IAEA, INDC(NDS)-0833, 2021). A site's number counts its element's sites in the structure's order.", "Spin–orbit coupling is left out, which can move the gradients at and beside Ta. In our tests it moved some heavy elements' by next to nothing, and Bi's in Bi₂Se₃ by over half.", "The gradients are those of the magnetic state, whose order, uneven filling of the orbitals or slight distortion can give a site a gradient or an asymmetry that the structure's symmetry forbids. Where it makes a site's atoms differ, the largest is given. An NQR line leaves out the hyperfine field of that order, which would split it."], "caution": "Some of these results are doubtful; see the notes after them.", "structure": {"cell": {"a": 15.359, "b": 4.588, "c": 5.407, "beta": 90.01}, "sites": [["Ti", "4i", 0.36, 0, 0.8137], ["Ta", "4i", 0.089, 0, 0.442], ["Ta", "4i", 0.1766, 0, 0.9076], ["Ta", "4i", 0.2719, 0, 0.3574], ["Ta", "4i", 0.4558, 0, 0.2675], ["Ru", "2a", 0, 0, 0]], "relaxed_in": "r²SCAN", "starting_structure": "a calculated one from the Alexandria database"}, "values": {"sites": {"Ti": {"Vzz_1e21_V_per_m2": -0.45, "asymmetry": 0.98, "isotope": "49Ti", "quadrupole_coupling_size_MHz": 2.7, "highest_NQR_line_MHz": 0.519}, "Ta1": {"Vzz_1e21_V_per_m2": -6.97, "asymmetry": 0.17, "isotope": "181Ta", "quadrupole_coupling_size_MHz": 534, "highest_NQR_line_MHz": 114}, "Ta2": {"Vzz_1e21_V_per_m2": 5.79, "asymmetry": 0.45, "isotope": "181Ta", "quadrupole_coupling_size_MHz": 444, "highest_NQR_line_MHz": 93.1}, "Ta3": {"Vzz_1e21_V_per_m2": -3.91, "asymmetry": 0.74, "isotope": "181Ta", "quadrupole_coupling_size_MHz": 300, "highest_NQR_line_MHz": 60.5}, "Ta4": {"Vzz_1e21_V_per_m2": -6.98, "asymmetry": 0.26, "isotope": "181Ta", "quadrupole_coupling_size_MHz": 535, "highest_NQR_line_MHz": 114}, "Ru": {"Vzz_1e21_V_per_m2": 1.02, "asymmetry": 0.66, "isotope": "101Ru", "quadrupole_coupling_size_MHz": 11.3, "highest_NQR_line_MHz": 3.17}}}, "ground_state": {"method": "r²SCAN", "program": "dft", "energy_above_hull_meV_per_atom": 84, "magnetic_order": "antiferromagnetic", "kind_of_order_is_decided_in_this_method": false}, "notes_on_the_results": {"notes": ["At Ti, a coarser mesh of k-points changes the gradient by 11%.", "At Ta1, Ta2, Ta3, Ta4 and Ru, a coarser mesh of k-points may change the gradient by up to a quarter, or by 0.04 × 10²¹ V/m² where it is small.", "Where the asymmetry is near 1, Vzz's sign and axis say little.", "The remaining notes are on the crystal's structure and ground state.", "The magnetic order is undecided, since the lowest states are too close to rank with confidence. DFT often gives a metal weak moments that the real one lacks, so this one's may not be real."]}, "run_times": {"this_property": ["r²SCAN single point with electric field gradients, 2 runs (11 atoms, spin-polarised): 2.0 min (480 k-points) and 5.0 min (1,050 k-points) on 16 vCPUs (AMD EPYC)."]}}